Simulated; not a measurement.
{"formula": "Na2NiRhF8", "space_group": "Cmmm", "property": "Bader charges", "method": {"name": "r²SCAN+U (U = 2.4 eV on Ni), with Bader's analysis of the density", "program": "our DFT code", "known_error": "In our tests on over 100 crystals, our DFT code's and VASP's mean charges of an element differed by 0.01 e in the median, and by about 0.3 e at most, in perchlorates, where our DFT code's match a calculation with all the electrons."}, "notes": ["Sites are numbered by element in the order of the structure's list, and are given only where an element's atoms differ by 0.05 e or more.", "A Bader charge is not an oxidation state: in a salt it's usually smaller, and in an alloy it also counts how the atoms share the space.", "Our own script averages the atoms' charges, and gives any maximum of the density on a bond between two like atoms of a non-metal or metalloid to those atoms.", "The remaining notes are on the crystal's structure and ground state.", "r²SCAN+U can choose the wrong magnetic order, or give one to a crystal that really has none."], "caution": "The crystal's structure or ground state is in some doubt; see the notes after the results.", "structure": {"cell": {"a": 6.859, "b": 7.176, "c": 6.385}, "sites": [["Na", "4k", 0, 0, 0.2383], ["Ni", "2b", 0.5, 0, 0], ["Rh", "2c", 0.5, 0, 0.5], ["F", "4g", 0.225, 0, 0], ["F", "4h", 0.2242, 0, 0.5], ["F", "8n", 0, 0.3231, 0.2704]], "relaxed_in": "r²SCAN+U (U = 2.4 eV on Ni)", "starting_structure": "a calculated one from the Alexandria database"}, "values": {"mean_charges_e": {"Na": 0.91, "Ni": 1.51, "Rh": 2.03, "F": -0.67}, "charges_of_unlike_sites_e": {"F1": -0.8, "F2": -0.61, "F3": -0.63}, "mean_basin_volumes_Å3": {"Na": 7.8, "Ni": 9.9, "Rh": 10.7, "F": 15.1}}, "ground_state": {"method": "r²SCAN+U", "program": "our DFT code", "energy_above_hull_meV_per_atom": 66, "magnetic_order": "antiferromagnetic", "kind_of_order_is_decided_in_this_method": false}, "notes_on_the_results": {"notes": ["The remaining notes are on the crystal's structure and ground state.", "The magnetic order is undecided, since the lowest states are too close to rank with confidence.", "The crystal has moments on Rh, which has no U, and in our tests on such compounds so narrow a gap in r²SCAN+U was typically a seventh of HSE06's.", "The ground state leaves out spin–orbit coupling, which is strong on Rh, and can change or remove the moments, and with them the order and any gap."]}, "run_times": {"this_property": ["Our DFT code, r²SCAN+U single point with Bader charges (24 atoms, 128 k-points, spin-polarised): 35 s on 16 vCPUs (Intel Xeon)."]}}